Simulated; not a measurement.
{"formula": "Mg2HfPt9", "space_group": "P4/mmm", "property": "relaxed structure and formation energy", "method": {"name": "r²SCAN", "program": "our DFT code", "known_error": "On alloys and other crystals with few anions or none in our tests, it missed measured formation enthalpies by 0.05 eV per atom and volumes by 1.5% on average. Its competing phases and elements may have used any of our builds. Put on one zero, their energies agreed within 0.13 meV per atom in nine of ten, but about one magnetic run in fifty ended in another state."}, "notes": ["A learned potential took the relaxation's first steps, and DFT finished it. No distortion of lower symmetry was looked for, except any that an order of spins or orbitals brings, so the crystal may be unstable against one.", "The values with spin–orbit coupling rest on a further run, with no atom moved. All the others leave it out. In our tests on six compounds, our DFT code and VASP differed by 0.01 eV per atom on average in the coupling's effect on the formation energy.", "The hull is built from a list of measured and predicted phases of these elements, in the same method. Most of those were relaxed by a learned potential and then loosely by DFT, which in a few left the potential's cell as it was.", "In our tests the cohesive energies of 22 transition metals missed by 0.4 eV per atom on average, and a compound carries its elements' errors in proportion.", "The states at the Fermi level are averaged over about 0.1 eV.", "A label such as Pt1 counts that element's sites, in the structure's order.", "The formation energy is relative to hcp Mg, hcp Hf and fcc Pt.", "Our list of phases has no other structure of this formula, so none was compared."], "values": {"formation_energy_eV_per_atom": -0.816, "energy_above_hull_meV_per_atom": 6, "cohesive_energy_eV_per_atom": 5.89, "band_gap_eV": 0.0, "states_at_fermi_level_per_eV_per_atom": 0.73, "unenhanced_sommerfeld_coefficient_mJ_per_K2_per_mol_of_atoms": 1.72, "density_g_per_cm3": 17.76, "volume_Å3_per_atom": 15.45, "magnetic_order": "none", "formation_energy_with_spin_orbit_eV_per_atom": -0.788, "band_gap_with_spin_orbit_eV": 0.0, "states_at_fermi_level_with_spin_orbit_per_eV_per_atom": 0.75, "dimensions_of_bonding": 3, "is_polar": false, "nearest_neighbours_Å": {"Mg–Pt": 2.76, "Pt–Pt": 2.78, "Hf–Pt": 2.8}, "neighbours": {"Mg": "12 Pt (4 at 2.76, 4 at 2.80 and 4 at 2.81 Å) [cuboctahedron]", "Hf": "12 Pt (4 at 2.80 and 8 at 2.81 Å) [cuboctahedron]", "Pt1": "4 Hf at 2.80 Å and 8 Pt at 2.81 Å [cuboctahedron]", "Pt2": "4 Mg at 2.76 Å and 8 Pt (4 at 2.78 and 4 at 2.80 Å) [cuboctahedron]", "Pt3": "8 Pt (4 at 2.78 and 4 at 2.79 Å) and 4 Mg at 2.80 Å [cuboctahedron]", "Pt4": "8 Pt (2 at 2.79, 4 at 2.80 and 2 at 2.81 Å), 2 Mg at 2.81 Å and 2 Hf at 2.81 Å [cuboctahedron]"}, "shortest_distances_of_other_pairs_Å": {"Mg–Mg": 3.84, "Hf–Hf": 3.96, "Mg–Hf": 3.99}, "lowest_mixture_of_other_formulas": [{"formula": "MgHfPt6", "space_group": "P4/mmm", "share_of_atoms": 0.667, "formation_energy_eV_per_atom": -0.92, "structure_is_from": "Alexandria"}, {"formula": "MgPt3", "space_group": "Pm-3m", "share_of_atoms": 0.333, "formation_energy_eV_per_atom": -0.625, "structure_is_from": "the Materials Project"}], "energy_above_that_mixture_meV_per_atom": 6}, "structure": {"cell": {"a": 3.96, "c": 11.824}, "sites": [["Mg", "2g", 0, 0, 0.3376], ["Hf", "1a", 0, 0, 0], ["Pt", "1c", 0.5, 0.5, 0], ["Pt", "2e", 0, 0.5, 0.5], ["Pt", "2h", 0.5, 0.5, 0.3345], ["Pt", "4i", 0, 0.5, 0.1688]], "relaxed_in": "r²SCAN", "before_relaxation": {"source": "a calculated one from the Alexandria database", "space_group": "P4/mmm", "cell": {"a": 3.987, "c": 11.928}, "sites": [["Mg", "2g", 0, 0, 0.3372], ["Hf", "1a", 0, 0, 0], ["Pt", "1c", 0.5, 0.5, 0], ["Pt", "2e", 0, 0.5, 0.5], ["Pt", "2h", 0.5, 0.5, 0.3342], ["Pt", "4i", 0, 0.5, 0.1683]]}}, "notes_on_the_results": {"notes": ["The relaxed crystal is itself among the listed phases, one from Alexandria.", "No lower state came from starting with parallel or opposed spins."]}, "run_times": {"relaxation_and_ground_state": ["The learned potential PET-MAD, first guess at the structure, which DFT may not use (12 atoms): 14 s on 4 vCPUs (Intel Xeon).", "Our DFT code, r²SCAN single point, 10 runs (12 atoms): from 14 s (50 k-points, spin-polarised) to 49 s (243 k-points, spin-polarised, light settings) on 4 vCPUs (Intel Xeon), summing to 4.7 min.", "Our DFT code, r²SCAN single point, 2 runs (12 atoms, 243 k-points, spin-polarised, light settings): 46 s each on 16 vCPUs (Intel Xeon).", "Our DFT code, r²SCAN relaxation, 2 runs (12 atoms, 4 steps): 18 s (486 k-points) and 21 s (196 k-points) on 16 vCPUs (Intel Xeon).", "Our DFT code, r²SCAN single point with band energies (12 atoms, 256 k-points, bands at 126 k-points): 21 s on 16 vCPUs (Intel Xeon).", "Our DFT code, r²SCAN single point with density of states (12 atoms, 150 k-points, 1,200-point k-mesh for the density of states): 24 s on 16 vCPUs (Intel Xeon).", "Our DFT code, r²SCAN+SOC single point with density of states (12 atoms, 150 k-points, 1,200-point k-mesh for the density of states): 82 s on 16 vCPUs (Intel Xeon).", "Together these used 88 vCPU-minutes."]}}